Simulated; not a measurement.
{"formula": "Mo5As4", "space_group": "I4/m", "property": "Raman spectrum", "method": {"name": "harmonic modes at Γ, from force constants by perturbation theory in r²SCAN", "program": "The DFT code, with our own scripts for the modes and their symmetries", "known_error": "In our tests on 8 metals, half of 23 measured Raman lines were met within 2.1%, but three were 13 to 15% off."}, "notes": ["Only a few kinds of bond are examined in naming a mode's motion, so it may also stretch others.", "The lines' areas aren't calculated.", "The k-points can move a metal's low modes far: in our tests a denser mesh raised one by half in one metal, and made a large imaginary one real in another."], "caution": "Some of these results are doubtful; see the notes after them.", "values": {"lines_allowed_by_symmetry": 10, "strongest_line_cm-1": null, "strongest_line_percent_of_area": null, "strongest_line_efficiency_1e-9_per_cm_per_sr": null, "total_efficiency_1e-9_per_cm_per_sr": null, "lines": [{"frequency_cm-1": 119, "symmetry": "Bg", "kinetic_energy_and_motion": "As 72%, Mo 28%"}, {"frequency_cm-1": 136, "symmetry": "Eg", "kinetic_energy_and_motion": "As 56%, Mo 44%"}, {"frequency_cm-1": 139, "symmetry": "Ag", "kinetic_energy_and_motion": "Mo 58%, As 42%"}, {"frequency_cm-1": 195, "symmetry": "Ag", "kinetic_energy_and_motion": "As 89%; stretches Mo–As"}, {"frequency_cm-1": 198, "symmetry": "Bg", "kinetic_energy_and_motion": "Mo 56%, As 44%"}, {"frequency_cm-1": 226, "symmetry": "Eg", "kinetic_energy_and_motion": "Mo 56%, As 44%; stretches Mo–As"}, {"frequency_cm-1": 230, "symmetry": "Ag", "kinetic_energy_and_motion": "Mo 94%"}, {"frequency_cm-1": 241, "symmetry": "Bg", "kinetic_energy_and_motion": "Mo 73%, As 27%"}, {"frequency_cm-1": 293, "symmetry": "Ag", "kinetic_energy_and_motion": "As 63%, Mo 37%; stretches Mo–As"}, {"frequency_cm-1": 323, "symmetry": "Bg", "kinetic_energy_and_motion": "As 57%, Mo 43%; stretches Mo–As"}], "optical_modes_by_where_symmetry_allows_them": {"Raman": "4Ag + 4Bg + 2Eg", "infrared": "2Au + 4Eu", "neither Raman nor infrared": "2Bu"}}, "structure": {"cell": {"a": 9.619, "c": 3.296}, "sites": [["Mo", "2a", 0, 0, 0], ["Mo", "8h", 0.2989, 0.38, 0], ["As", "8h", 0.0579, 0.2847, 0]], "relaxed_in": "r²SCAN", "starting_structure": "a calculated one from the Materials Project"}, "ground_state": {"method": "r²SCAN", "program": "dft", "energy_above_hull_meV_per_atom": 0, "magnetic_order": "none"}, "notes_on_the_results": {"notes": ["In r²SCAN the crystal has no gap, so any laser would be in resonance.", "A separate calculation of its harmonic spectrum, by frozen waves, found no imaginary mode at its own wavevectors.", "The remaining notes are on the crystal's structure and ground state.", "Learned potentials relaxed some other structures of this formula and put them higher, and DFT didn't calculate them, so one may still be lower."]}, "run_times": {"this_property": ["r²SCAN DFPT Γ-point phonons with their ground state (9 atoms, 625 k-points): 42 min on 16 vCPUs (AMD EPYC)."]}}